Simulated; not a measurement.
{"formula": "Y2ScAg3", "space_group": "P4/mmm", "property": "plasma frequency and Fermi velocity", "method": {"name": "r²SCAN", "program": "The DFT code and BoltzTraP2 26.3.1", "known_error": "In our tests on 28 metals, its plasma frequencies missed the measured ones by 13% in the median and were mostly too high, most of all in the magnets Fe and FeSn, at 1.7 and 2.6 times the measured."}, "notes": ["BoltzTraP2 interpolated the bands from 945 irreducible k-points. The sums over the Fermi surface are at 300 K, without spin–orbit coupling. The plasma frequency is Drude's, unscreened. All electrons are taken to have one mean free path λ, which isn't calculated. Correlations that make electrons heavier are left out."], "structure": {"cell": {"a": 3.554, "c": 10.67}, "sites": [["Y", "2g", 0, 0, 0.3268], ["Sc", "1a", 0, 0, 0], ["Ag", "1d", 0.5, 0.5, 0.5], ["Ag", "2h", 0.5, 0.5, 0.1478]], "relaxed_in": "r²SCAN", "starting_structure": "a calculated one from the Alexandria database"}, "values": {"plasma_frequency_eV": 4.78, "rms_fermi_velocity_1e5_m_per_s": 5.68, "resistivity_times_mean_free_path_1e-16_ohm_m2": 12.6, "lowest_plasma_frequency_eV": 4.39, "highest_plasma_frequency_eV": 4.96, "resistivity_times_mean_free_path_along_best_axis_1e-16_ohm_m2": 11.6, "resistivity_times_mean_free_path_along_worst_axis_1e-16_ohm_m2": 15.0}, "ground_state": {"method": "r²SCAN", "program": "dft", "energy_above_hull_meV_per_atom": 10, "magnetic_order": "none"}, "notes_on_the_results": {"notes": ["The plasma frequency is 4.96 eV in the ab plane and 4.39 along c, with a root mean square of 4.78. On their own k-mesh, these sums have 0.61 states per eV and atom at the Fermi level.", "The resistivity times λ is 11.6 × 10⁻¹⁶ Ω m² in the ab plane and 15.0 along c, with a harmonic mean of 12.6."]}, "run_times": {"this_property": ["r²SCAN single point with band energies, 2 runs (6 atoms, 324 k-points): 13 s (bands at 60 k-points) and 16 s (bands at 162 k-points) on 4 vCPUs (AMD EPYC).", "r²SCAN single point with band energies, 5 runs (6 atoms, 324 k-points): from 7 s (bands at 355 k-points) to 12 s (bands at 945 k-points) on 16 vCPUs (AMD EPYC), summing to 46 s.", "BoltzTraP2, band interpolation and Boltzmann transport, 4 runs (6 atoms, 6 bands): from 6 s (60 irreducible k-points) to 13 s (945 irreducible k-points) on 4 vCPUs (AMD EPYC), summing to 34 s.", "Together these used 16 vCPU-minutes."]}}